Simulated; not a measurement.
{"formula": "NpIn7", "space_group": "Fm-3m", "property": "orbital make-up of the electronic states", "method": {"name": "r²SCAN, with Löwdin's projections of the states", "program": "our DFT code", "known_error": "In our tests on 61 crystals, our DFT code and VASP agreed within 0.05 eV on a centre and 1 point on a share nine times in ten, but another choice of orbitals often changes a share by 10 to 60% of itself, and typically moves a centre by 0.1 eV, or by 0.3 for an early metal's d and 0.7 for a metal's p."}, "notes": ["Our DFT code projects the states on free atoms' orbitals, made orthogonal by Löwdin's method, and our own script averages over energy, so counts and shares are approximate.", "A shell's centre is the mean energy of the middle 80% of its filled states, over all its element's atoms, and its marks are the means around their 10% and 90% points. Its count includes its share of the bonds, so a formally empty shell has one too.", "Energies are from the Fermi level, and states are counted down to −12 eV, or −17 for Np 6d, In 5s and In 5p. A shell may have gaps between its marks, so its centre is a mean and needn't be a level. Weight in a distant band can pull a mark far out, and the centre too.", "In reality the 5f states of Np are much changed by spin–orbit coupling and by correlation, which are left out, so their figures are only a rough guide.", "Densities of states are of both spins, and are converged to about 5%, except beside narrow peaks and in dips. Those at the Fermi level are averaged over about 0.1 eV, so beside a steep edge they take in its tail.", "The rest of the states lies in shells that aren't named, such as most elements' outer s, or in no orbital, as between the atoms. Most metals' empty p shells aren't projected on, so their neighbours' counts and shares take in part of that weight.", "The d shell of Np is wide enough to take in part of the neighbours' states, so its weight in the filled states and at the Fermi level can be too high.", "These states are calculated without spin–orbit coupling, which would split In 5p.", "The remaining notes are on the crystal's structure and ground state.", "A partly filled 5f shell has several states in r²SCAN, and a calculation can end in one that is up to 0.1 eV per atom above the lowest, with another gap and another ranking of the magnetic orders. In our tests, r²SCAN's volumes for metals with moments on uranium, plutonium or americium ran from 6% too small to 15% too large.", "The ground state's moments on neptunium are the spins alone, without the orbital moments that spin–orbit coupling brings. The real moments on neptunium, and their order, may be quite different, and in many such metals they vanish.", "DFT can miss strong correlation in the 5f bands of neptunium, so the real states at the Fermi level may be quite different.", "r²SCAN can give a metal moments that are too large, or that the real one lacks, and can choose the wrong order."], "caution": "The crystal's structure or ground state is in some doubt; see the notes after the results.", "values": {"filled_shells": {"Np 6d": {"electrons_per_atom": 2.7, "centre_eV": -2.4, "lower_mark_eV": -6.2, "upper_mark_eV": -0.5}, "Np 5f": {"electrons_per_atom": 4.1, "centre_eV": -1.32, "lower_mark_eV": -1.6, "upper_mark_eV": -0.9}, "In 5s": {"electrons_per_atom": 1.2, "centre_eV": -4.82, "lower_mark_eV": -8.3, "upper_mark_eV": -1.3}, "In 5p": {"electrons_per_atom": 1.7, "centre_eV": -3.34, "lower_mark_eV": -7.6, "upper_mark_eV": -0.6}}, "states_at_the_fermi_level_per_eV_per_atom": 0.53, "mean_states_per_eV_per_atom_in_ranges_from_the_fermi_level": {"−1.5 to 0 eV": 0.76, "−0.3 to 0 eV": 0.48, "0 to 0.3 eV": 0.51, "0 to 1.5 eV": 0.76}, "shares_at_the_fermi_level_percent": {"In 5p": 49, "In 5s": 19, "Np 6d": 16, "Np 5f": 13, "the rest": 3}, "states_at_the_fermi_level_per_eV_per_atom_of_its_element": {"Np 6d": 0.67, "Np 5f": 0.55, "In 5s": 0.11, "In 5p": 0.3}}, "structure": {"cell": {"a": 9.4}, "sites": [["Np", "4a", 0, 0, 0], ["In", "4b", 0.5, 0.5, 0.5], ["In", "24d", 0, 0.25, 0.25]], "relaxed_in": "r²SCAN", "starting_structure": "a calculated one from the Alexandria database"}, "ground_state": {"method": "r²SCAN", "program": "our DFT code", "energy_above_hull_meV_per_atom": null, "magnetic_order": "antiferromagnetic", "kind_of_order_is_decided_in_this_method": false}, "notes_on_the_results": {"notes": ["Within 1.5 eV of the Fermi level the density of states, per eV and atom and averaged over about 0.1 eV, is highest (2.36) at −1.35 eV. It stays above half of that from −1.48 to −1.23 eV. Within 1.5 eV of the Fermi level it is lowest (0.40) at −0.75 eV.", "The remaining notes are on the crystal's structure and ground state.", "In its magnetic order, a distortion strains the crystal by up to 0.4%, which is averaged out in the structure that is given.", "Its orders lie further apart than couplings of spins could put them, mostly by their fillings of the 5f orbitals, so the order is in doubt."]}, "run_times": {"this_property": ["Our DFT code, r²SCAN single point with density of states (16 atoms, 7×7×7 k-mesh, 12×12×12 k-mesh for the density of states, spin-polarised): 1.9 min on 16 vCPUs (Intel Xeon)."]}}